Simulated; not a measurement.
{"formula": "YHPo", "space_group": "P-6m2", "property": "refractive index and optical absorption", "method": {"name": "r²SCAN with spin–orbit coupling, by independent particles, with the shift that would give HSE06's gap without the coupling, and without excitons, local fields or phonons", "program": "dft", "known_error": "In our tests it missed 15 measured gaps of compounds of Tl, Pb or Bi by 0.4 eV on average, mostly too low, and eight refractive indices were 4% too high."}, "notes": ["Each transition is smeared by 0.1 eV, which limits how well an onset is placed.", "The remaining notes are on the crystal's structure and ground state.", "Nearly all the compounds of Po from which the hull is built are copies of like elements' compounds, so a missing competing phase is likelier than usual.", "Without spin–orbit coupling, the gap in r²SCAN of a compound of Pb, Bi or Po can be far wider than the real one, as it is in PbTe and Bi₂Te₃.", "With spin–orbit coupling a gap in r²SCAN is usually too narrow, so it needn't be nearer the real one than the gap without."], "caution": "Some of these results are doubtful; see the notes after them.", "structure": {"cell": {"a": 4.071, "c": 4.364}, "sites": [["Y", "1a", 0, 0, 0], ["H", "1c", "1/3", "2/3", 0], ["Po", "1f", "2/3", "1/3", 0.5]], "relaxed_in": "r²SCAN", "starting_structure": "a guess, made by putting other elements into another crystal's structure, with its cell estimated from like compounds, by learned potentials and a fit to DFT's volumes"}, "values": {"refractive_index_at_long_wavelengths": 3.26, "electronic_permittivity": 10.6, "refractive_index_at_589_nm": 3.94, "refractive_index_at_589_nm_by_polarisation": {"across c": 3.81, "along c": 4.19}, "birefringence_at_long_wavelengths": 0.246, "birefringence_at_589_nm": 0.382, "abbe_number": null, "onset_of_direct_absorption_at_1_per_μm_eV": 1.73, "onset_above_band_gap_eV": 0.21, "onset_of_direct_absorption_at_10_per_μm_eV": 2.37, "direct_absorption_at_589_nm_per_μm": 6.3, "efficiency_of_an_ideal_solar_cell_0.5_μm_thick_by_direct_absorption_percent": 24.4}, "ground_state": {"method": "r²SCAN", "program": "dft", "energy_above_hull_meV_per_atom": 0, "magnetic_order": "none"}, "notes_on_the_results": {"notes": ["Every transition is moved up by 0.31 eV, which without the coupling would make the least direct gap 2.17 eV, as in HSE06. The coupling narrows r²SCAN's least direct gap by 0.50 eV, to 1.37 eV, which the shift makes 1.67 eV. It narrows r²SCAN's band gap by 0.50 eV, and the same change turns the 2.02 eV in HSE06 into 1.52 eV.", "The polarisations' onsets lie close together: their spread, from where one reaches 1 per μm to where all do, is 0.05 eV.", "Up to 9 eV, the mean ε₂, smoothed by 0.1 eV, has peaks of 14 at 2.8 eV and 17 at 4.0 eV.", "Light of 589 nm lies above the direct gap, so the index there is the real part of a complex one, which we haven't tested and which can change fast with the wavelength. The mean index rises by 0.7496 from 656 to 486 nm, for an Abbe number of 3.9, which doesn't count, since the crystal absorbs at or near those wavelengths.", "Sunlight (AM1.5G) offers 28.2 mA/cm² above the band gap of 1.52 eV, of which a film 500 nm thick on a mirror, with no reflection at its front, absorbs 21.7 by direct transitions. With only the radiative loss of a perfect absorber with that gap, a film's efficiency would be 24.4%.", "Without the coupling, by the same functional and shift, absorption would reach 1 per μm at 2.18 eV, which is 0.16 eV above its band gap of 2.02 eV; the spread between polarisations would be 0.13 eV; the index at 589 nm would be 3.73; a film's efficiency would be 16.9%."]}, "run_times": {"this_property": ["r²SCAN single point (3 atoms, 6×6×6 k-mesh): 2 s on 4 vCPUs (Intel Xeon).", "HSE06 single point with band energies (3 atoms, 6×6×6 k-mesh, bands at 2 k-points): 13 s on 16 vCPUs (Intel Xeon).", "r²SCAN+SOC single point with band energies (3 atoms, 6×6×6 k-mesh, with a search for the band edges over many further k-points): 34 s on 4 vCPUs (Intel Xeon).", "r²SCAN+SOC single point with independent-particle optics (3 atoms, 7×7×7 k-mesh, 42×42×42 k-mesh for the optics, 36 empty bands): 16 min on 16 vCPUs (Intel Xeon).", "r²SCAN single point with independent-particle optics (3 atoms, 7×7×7 k-mesh, 42×42×42 k-mesh for the optics, 18 empty bands): 2.2 min on 16 vCPUs (Intel Xeon).", "r²SCAN single point with independent-particle optics (3 atoms, 7×7×7 k-mesh, 18 empty bands, k·p interpolation between the k-points): 27 s on 4 vCPUs (Intel Xeon).", "Together these used 5.0 vCPU-hours."]}}